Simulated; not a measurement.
{"formula": "La2O3", "space_group": "P-3m1", "property": "a dopant's or impurity's charge states, levels and formation energy", "of": {"defect": "Se on O's site", "site": ["O", "1a", 0, 0, 0]}, "series": ["Guests on O's site in La2O3 (P-3m1)", "Se on O's site in different crystals"], "results": {"r²SCAN": {"method": {"name": "r²SCAN supercell at one k-point, searched from several starting structures in PBEsol, corrected for its size, and set against HSE06's band edges", "program": "VASP 6.6.1 for the supercells and the alignment of the band edges, and our DFT code for the host's permittivities, gap in HSE06 and competing phases, with our own scripts for the search, the relaxations and the size correction", "known_error": "As it's run here, against 16 measured levels of s and p elements on a site (12 in Si or Ge), this method was 0.09 eV off on average, or 7% of the gap (34% at worst), where guessing mid-gap is 31% off. That passed our mark. It gave no value for 2 more. The tests of the method as it's run here weren't blind: the calculation, and our rules for which values count, were refined after results on those cases had been seen, though nothing was fitted to them. Formation energies were checked only for 8 interstitial 3d metals in Si, and were 0.43 eV (16%) from measured ones on average, and mostly too low.", "formation_energies": "They are VASP's, all lowered by 0.10 eV, which is our DFT code's difference from it on single points at a charge of 0, each with its own elements. That is because VASP's PAW files here are lighter. At a charge of +6 the shifted energy still lies about 0.11 eV above our DFT code's."}, "values": {"host_band_gap_in_HSE06_eV": 5.28, "stable_charges": [0, -1], "further_charges_may_be_stable": true, "transition_levels": [{"charges": "0/-1", "above_valence_band_eV": 4.85, "below_conduction_band_eV": 0.44}], "formation_energy_with_fermi_level_at_valence_band_top_eV": {"0": 1.81, "-1": 6.65}, "formation_energy_with_fermi_level_in_mid_gap_eV": 1.81, "growth_for_these_energies": {"favours_the_defect": "most", "chemical_potentials_from_elements_at_0_K_eV": {"Se": -0.25, "O": -1.69}, "in_equilibrium_with": ["solid La₂O₂Se from the Materials Project"]}, "unpaired_electrons": {"0": 0, "-1": 1}}, "bader_charges": {"method": "Bader's partition of r²SCAN's density in our DFT code, on VASP's structures and spins, in units of e. They are usually much smaller than formal charges.", "doubt": "For this defect, or for many in silicon, our DFT code warned of the partition, or left some electrons in basins without a nucleus. So all these charges may be far off.", "by_the_cell's_charge": {"+6": {"guest": 1.88, "atom_that_it_replaces": -1.44, "nearest_neighbours": [{"element": "O", "count": 3, "mean_charge": -1.19, "in_the_perfect_crystal": -1.37}]}, "+2": {"guest": -0.23, "atom_that_it_replaces": -1.44, "nearest_neighbours": [{"element": "O", "count": 1, "mean_charge": -1.16, "in_the_perfect_crystal": -1.37}]}, "0": {"guest": -1.23, "atom_that_it_replaces": -1.44, "nearest_neighbours": [{"element": "La", "count": 6, "mean_charge": 2.04, "in_the_perfect_crystal": 2.09}, {"element": "O", "count": 6, "mean_charge": -1.36, "in_the_perfect_crystal": -1.37}]}, "−1": {"guest": -1.24, "atom_that_it_replaces": -1.44, "nearest_neighbours": [{"element": "La", "count": 6, "mean_charge": 1.99, "in_the_perfect_crystal": 2.09}, {"element": "O", "count": 6, "mean_charge": -1.37, "in_the_perfect_crystal": -1.37}]}}}, "second_code": {"method": "Our DFT code repeated the stable states in r²SCAN as single points on VASP's structures and spins, with its own PAW files and its own energies of the elements. It then searched each for a lower electronic state, with the spin free and the atoms held. The structures, the band edges, any change in a larger supercell and any hydrogen-like estimate are taken from the first calculation, so those aren't checked.", "levels_above_valence_band": {"(0/−1)": {"VASP_eV": 4.85, "dft_eV": 4.83, "difference_as_percent_of_the_gap": -0.4}}, "formation_energy_from_the_elements_in_mid_gap": {"VASP_eV": 3.35, "dft_eV": 3.24, "difference_as_percent": -3.1}, "search_by_charge": {"+6": "It found no state more than 0.05 eV lower.", "+2": "It found no state more than 0.05 eV lower.", "0": "It found no state more than 0.05 eV lower.", "−1": "It found no state more than 0.05 eV lower."}}}, "HSE06": {"method": {"name": "HSE06 supercell at one k-point, with the atoms relaxed from where r²SCAN left them after a search in PBEsol, and also from where the other hybrid did, and corrected for its size", "program": "Our DFT code, after the semilocal runs in VASP 6.6.1, with our own scripts for the search, the relaxations and the size correction", "known_error": "As it's run here, against 18 measured levels of s and p elements on a site (13 in Si or Ge), this method was 0.08 eV off on average, or 9% of the gap (36% at worst), and mostly too high, where guessing mid-gap is 32% off. That passed our mark. The tests of the method as it's run here weren't blind: the calculation, and our rules for which values count, were refined after results on those cases had been seen, though nothing was fitted to them."}, "values": {"host_band_gap_eV": 5.23, "stable_charges": null, "transition_levels": [{"charges": "+6/+2", "above_valence_band_eV": null, "below_conduction_band_eV": null}, {"charges": "+2/0", "above_valence_band_eV": null, "below_conduction_band_eV": null}, {"charges": "0/-1", "above_valence_band_eV": 4.92, "below_conduction_band_eV": 0.32}], "capture_of_a_carrier": {"charge_before": -1, "captures": "hole", "zero_phonon_line_eV": 4.92, "relaxation_energy_eV": 0.92, "mean_phonon_energy_meV": 52, "huang_rhys_factor": 17.9, "classical_barrier_to_nonradiative_capture_eV": 4.31, "emission_peak_if_radiative_eV": 3.99, "emission_width_at_300_K_eV": 0.59}}}, "DD-RSH-CAM": {"method": {"name": "DD-RSH-CAM supercell at one k-point, with the atoms relaxed from where r²SCAN left them after a search in PBEsol, and also from where the other hybrid did, and corrected for its size", "program": "Our DFT code, after the semilocal runs in VASP 6.6.1, with our own scripts for the search, the relaxations and the size correction", "known_error": "As it's run here, against 16 measured levels of s and p elements on a site (13 in Si or Ge), this method was 0.10 eV off on average, or 10% of the gap (42% at worst), and mostly too high, where guessing mid-gap is 31% off. That passed our mark. It gave no value for 2 more. The tests of the method as it's run here weren't blind: the calculation, and our rules for which values count, were refined after results on those cases had been seen, though nothing was fitted to them."}, "values": {"host_band_gap_eV": 6.23, "stable_charges": null, "transition_levels": [{"charges": "+6/+2", "above_valence_band_eV": null, "below_conduction_band_eV": null}, {"charges": "+2/0", "above_valence_band_eV": null, "below_conduction_band_eV": null}, {"charges": "0/-1", "above_valence_band_eV": 5.61, "below_conduction_band_eV": 0.62}], "capture_of_a_carrier": {"charge_before": -1, "captures": "hole", "zero_phonon_line_eV": 5.61, "relaxation_energy_eV": 0.99, "mean_phonon_energy_meV": 53, "huang_rhys_factor": 18.6, "classical_barrier_to_nonradiative_capture_eV": 5.37, "emission_peak_if_radiative_eV": 4.62, "emission_width_at_300_K_eV": 0.62}}}}, "agreement": "This defect has no settled list of stable charges in HSE06 or DD-RSH-CAM, so the functionals aren't compared on those, or on whether it has donor or acceptor levels. The one level that can be compared is (0/−1): r²SCAN, HSE06 and DD-RSH-CAM put it 92%, 94% and 90% of the way up their gaps, and differ by 4% of the gap. Levels that aren't settled in HSE06 and DD-RSH-CAM are left out of this comparison, and may differ more. These results aren't independent: the hybrids start from r²SCAN's structures and spins, or from each other's, and try no other charge, and r²SCAN takes HSE06's band edges. At a charge of +6 the two hybrids ended in different structures. Each tried the other's only where its notes say so, and no value of r²SCAN's comes from either.", "formation_energy_from_the_elements_in_mid_gap": {"about": "The guest comes from its element at 0 K, and any atom that it replaces returns to its own, so no compound limits their chemical potentials. The Fermi level is in the middle of HSE06's gap, and each method has its own lowest charge there. The elements have r²SCAN's structures and magnetic orders in each method, but for weak moments and moves worth under 0.05 eV, and any change that r²SCAN found in a larger supercell is added in each. Unless it's noted otherwise, the r²SCAN and rev-vdW-DF2 values are VASP's, shifted by our DFT code's difference from it on single points in r²SCAN. The HSE06 value comes from the same code and supercells as its levels, with no dispersion forces. The rev-vdW-DF2 value comes from single points in VASP on r²SCAN's structures and spins, at each charge within 0.5 eV of the lowest in r²SCAN. HSE06's and rev-vdW-DF2's formation energies haven't been checked against measurements.", "r²SCAN": {"program": "VASP, shifted towards our DFT code", "charge": 0, "energy_eV": 3.24}, "HSE06": {"program": "our DFT code", "charge": 0, "energy_eV": 2.92, "by_charge_with_fermi_level_at_valence_band_top_eV": {"0": 2.92, "−1": 7.83}}, "rev-vdW-DF2": {"program": "VASP, shifted towards our DFT code", "charge": 0, "energy_eV": 3.35}, "agreement": {"on_the_sign": "they agree", "spread_eV": 0.43, "spread_as_percent_of_the_mean_size": 14}}, "explaining_quantities": {"about": "These are for the first supercell, and the charges that came out stable, except those whose energy is only an estimate. Each functional relaxes from the last one's structure, and stops once it's predicted to gain under 8 meV more (16 in r²SCAN, after its first step), so distances may be a few hundredths of an Å off its own minimum, or still the last one's. One k-point can split bonds that should be equal, by as much as 6% for a soft centre in a narrow gap, and so a splitting of that size doesn't show a real distortion. A guest's move off its site may be false too. Orbitals are Kohn–Sham ones at the supercell's one k-point, which misses the band edges, and count from that functional's own valence-band top with no correction for the cell's charge, so they aren't transition levels. The nearest atoms needn't all be bonded.", "host_band_edges_on_r²SCAN's_structure_with_the_mean_potentials_aligned": {"r²SCAN": {"valence_band_top_eV": 0.0, "conduction_band_bottom_eV": 4.24}, "HSE06": {"valence_band_top_eV": -0.69, "conduction_band_bottom_eV": 4.59}}, "host_static_permittivity_in_r²SCAN_principal_values": [26.0, 26.0, 26.7], "r²SCAN": {"moments_and_shares": "within VASP's atomic spheres", "nearest_atoms_of_the_replaced_atom_Å": {"La": [2.73, 2.73, 2.73, 2.73, 2.73, 2.73], "O": [3.14, 3.14, 3.14, 3.14, 3.14, 3.14]}, "by_charge": {"+6": {"is_settled": false, "nearest_atoms_Å": {"O": [1.72, 1.73, 1.88, 2.11, 3.06, 3.06], "La": [3.03, 3.03, 3.05, 3.06, 3.07, 3.12]}, "guest_off_its_site_Å": 0.15, "largest_move_of_a_host_atom_Å": 1.43, "the_cell's_moment_μB": 0, "highest_filled_orbital": {"eV": -0.09, "percent_on_the_guest": 1}, "lowest_empty_orbital": {"eV": 3.42, "percent_on_the_guest": 36}}, "+2": {"is_settled": false, "nearest_atoms_Å": {"O": [1.87, 2.87, 3.17, 3.18, 3.21, 3.22], "La": [2.87, 2.93, 2.93, 2.94, 3.02, 3.02]}, "guest_off_its_site_Å": 0.03, "largest_move_of_a_host_atom_Å": 1.38, "the_cell's_moment_μB": 0, "highest_filled_orbital": {"eV": 0.15, "percent_on_the_guest": 24}, "lowest_empty_orbital": {"eV": 2.96, "percent_on_the_guest": 38}}, "0": {"nearest_atoms_Å": {"La": [2.9, 2.91, 2.91, 2.91, 2.91, 2.91], "O": [3.21, 3.21, 3.21, 3.21, 3.21, 3.21]}, "guest_off_its_site_Å": 0.0, "largest_move_of_a_host_atom_Å": 0.2, "the_cell's_moment_μB": 0, "highest_filled_orbital": {"eV": 0.27, "percent_on_the_guest": 39}, "lowest_empty_orbital": {"eV": 4.32, "percent_on_the_guest": 0}}, "-1": {"nearest_atoms_Å": {"La": [2.89, 2.89, 2.9, 2.9, 2.92, 2.92], "O": [3.18, 3.18, 3.21, 3.21, 3.22, 3.21]}, "guest_off_its_site_Å": 0.0, "largest_move_of_a_host_atom_Å": 0.23, "the_cell's_moment_μB": 1, "moment_on_the_guest_μB": 0.0, "highest_filled_orbital": {"eV": 3.61, "percent_on_the_guest": 0}, "lowest_empty_orbital": {"eV": 4.27, "percent_on_the_guest": 0}}}}, "HSE06": {"moments_and_shares": "Hirshfeld's and Voronoi's, in our DFT code", "nearest_atoms_of_the_replaced_atom_Å": {"La": [2.73, 2.73, 2.73, 2.73, 2.73, 2.73], "O": [3.14, 3.14, 3.14, 3.14, 3.14, 3.14]}, "by_charge": {"+6": {"is_settled": false, "nearest_atoms_Å": {"O": [1.7, 1.7, 1.82, 2.16, 3.07, 3.08], "La": [3.01, 3.02, 3.02, 3.04, 3.06, 3.12]}, "guest_off_its_site_Å": 0.13, "largest_move_of_a_host_atom_Å": 1.49, "the_cell's_moment_μB": 0, "highest_filled_orbital": {"eV": -0.1, "percent_on_the_guest": 2}, "lowest_empty_orbital": {"eV": 4.59, "percent_on_the_guest": 32}}, "+2": {"is_settled": false, "nearest_atoms_Å": {"O": [1.85, 2.89, 3.16, 3.17, 3.21, 3.21], "La": [2.87, 2.93, 2.93, 2.94, 3.0, 3.0]}, "guest_off_its_site_Å": 0.03, "largest_move_of_a_host_atom_Å": 1.39, "the_cell's_moment_μB": 0, "highest_filled_orbital": {"eV": 0.25, "percent_on_the_guest": 35}, "lowest_empty_orbital": {"eV": 4.17, "percent_on_the_guest": 38}}, "0": {"is_settled": false, "nearest_atoms_Å": {"La": [2.9, 2.9, 2.9, 2.91, 2.91, 2.91], "O": [3.2, 3.2, 3.2, 3.2, 3.2, 3.2]}, "guest_off_its_site_Å": 0.0, "largest_move_of_a_host_atom_Å": 0.19, "the_cell's_moment_μB": 0, "highest_filled_orbital": {"eV": 0.42, "percent_on_the_guest": 50}, "lowest_empty_orbital": {"eV": 5.37, "percent_on_the_guest": 2}}, "-1": {"is_settled": false, "nearest_atoms_Å": {"La": [2.89, 2.89, 2.91, 2.91, 2.93, 2.93], "O": [3.18, 3.18, 3.21, 3.21, 3.21, 3.21]}, "guest_off_its_site_Å": 0.0, "largest_move_of_a_host_atom_Å": 0.23, "the_cell's_moment_μB": 1, "moment_on_the_guest_μB": 0.0, "highest_filled_orbital": {"eV": 4.11, "percent_on_the_guest": 0}, "lowest_empty_orbital": {"eV": 5.31, "percent_on_the_guest": 1}}, "-2": {"is_settled": false, "nearest_atoms_Å": {"La": [2.88, 2.88, 2.91, 2.91, 2.94, 2.94], "O": [3.17, 3.17, 3.2, 3.2, 3.22, 3.22]}, "guest_off_its_site_Å": 0.0, "largest_move_of_a_host_atom_Å": 0.28, "the_cell's_moment_μB": 0, "highest_filled_orbital": {"eV": 4.27, "percent_on_the_guest": 1}, "lowest_empty_orbital": {"eV": 5.43, "percent_on_the_guest": 1}}}}, "DD-RSH-CAM": {"moments_and_shares": "Hirshfeld's and Voronoi's, in our DFT code", "nearest_atoms_of_the_replaced_atom_Å": {"La": [2.73, 2.73, 2.73, 2.73, 2.73, 2.73], "O": [3.14, 3.14, 3.14, 3.14, 3.14, 3.14]}, "by_charge": {"+6": {"is_settled": false, "nearest_atoms_Å": {"O": [1.67, 1.67, 1.7, 2.49, 3.05, 3.06], "La": [3.0, 3.03, 3.05, 3.06, 3.08, 3.1]}, "guest_off_its_site_Å": 0.13, "largest_move_of_a_host_atom_Å": 1.51, "the_cell's_moment_μB": 0, "highest_filled_orbital": {"eV": -0.15, "percent_on_the_guest": 1}, "lowest_empty_orbital": {"eV": 5.87, "percent_on_the_guest": 27}}, "+2": {"is_settled": false, "nearest_atoms_Å": {"O": [1.82, 2.94, 3.17, 3.18, 3.22, 3.22], "La": [2.88, 2.92, 2.94, 2.95, 3.01, 3.02]}, "guest_off_its_site_Å": 0.03, "largest_move_of_a_host_atom_Å": 1.41, "the_cell's_moment_μB": 0, "highest_filled_orbital": {"eV": 0.35, "percent_on_the_guest": 42}, "lowest_empty_orbital": {"eV": 5.32, "percent_on_the_guest": 37}}, "0": {"is_settled": false, "nearest_atoms_Å": {"La": [2.91, 2.91, 2.91, 2.91, 2.91, 2.91], "O": [3.21, 3.21, 3.21, 3.21, 3.21, 3.21]}, "guest_off_its_site_Å": 0.0, "largest_move_of_a_host_atom_Å": 0.19, "the_cell's_moment_μB": 0, "highest_filled_orbital": {"eV": 0.58, "percent_on_the_guest": 55}, "lowest_empty_orbital": {"eV": 6.4, "percent_on_the_guest": 1}}, "-1": {"is_settled": false, "nearest_atoms_Å": {"La": [2.9, 2.9, 2.91, 2.91, 2.93, 2.93], "O": [3.18, 3.18, 3.21, 3.21, 3.21, 3.21]}, "guest_off_its_site_Å": 0.0, "largest_move_of_a_host_atom_Å": 0.24, "the_cell's_moment_μB": 1, "moment_on_the_guest_μB": 0.0, "highest_filled_orbital": {"eV": 4.44, "percent_on_the_guest": 0}, "lowest_empty_orbital": {"eV": 6.32, "percent_on_the_guest": 1}}, "-2": {"is_settled": false, "nearest_atoms_Å": {"La": [2.89, 2.89, 2.93, 2.93, 2.95, 2.95], "O": [3.18, 3.18, 3.21, 3.21, 3.22, 3.22]}, "guest_off_its_site_Å": 0.0, "largest_move_of_a_host_atom_Å": 0.3, "the_cell's_moment_μB": 0, "highest_filled_orbital": {"eV": 4.58, "percent_on_the_guest": 1}, "lowest_empty_orbital": {"eV": 6.48, "percent_on_the_guest": 1}}}}}, "structure": {"host": {"relaxed_in": "r²SCAN", "relaxed_by": "our DFT code", "cell": {"a": 3.935, "c": 6.127}, "sites": [["La", "2d", "1/3", "2/3", 0.2462], ["O", "1a", 0, 0, 0], ["O", "2d", "1/3", "2/3", 0.6461]], "starting_structure": "a calculated one from the Materials Project"}, "defect_in_r²SCAN": {"supercell_vectors_Å": [[7.871, 0.0, -6.127], [-3.935, 6.816, -6.127], [3.935, 6.816, 6.127]], "the_16_nearest_atoms_from_the_guest_by_charge_Å": {"+6, not settled": [["O", -0.08, -1.37, 1.04], ["O", 1.16, -0.63, -1.12], ["O", 1.34, 0.89, 0.97], ["O", -1.62, -0.82, -1.08], ["La", -2.14, 1.5, -1.54], ["La", 2.36, -1.26, 1.42], ["La", -2.45, -0.95, 1.55], ["O", -1.92, 1.24, 2.03], ["La", -0.17, -2.65, -1.52], ["O", -0.01, 2.32, -1.99], ["La", 2.18, 1.59, -1.47], ["La", -0.12, 2.72, 1.54], ["O", 1.89, -3.4, 0.0], ["O", 4.08, 0.02, 0.04], ["O", -1.99, -3.57, -0.06], ["O", -1.94, 3.63, 0.02]], "+2, not settled": [["O", -1.38, -0.82, -0.96], ["La", -2.05, -1.16, 1.65], ["O", 1.82, 1.06, 1.96], ["La", -2.0, 1.43, -1.58], ["La", 2.09, -1.29, 1.61], ["La", 2.13, 1.16, -1.66], ["La", 0.17, -2.57, -1.57], ["La", -0.01, 2.51, 1.67], ["O", -1.94, 1.16, 2.23], ["O", -0.01, -2.28, 2.21], ["O", 2.0, -1.18, -2.22], ["O", 0.08, 2.27, -2.28], ["O", -1.78, 3.4, 0.01], ["O", 3.96, 0.03, -0.04], ["O", 1.93, -3.47, -0.07], ["O", 1.97, 3.51, -0.02]], "0": [["La", 2.06, 1.18, -1.67], ["La", 0.0, 2.38, 1.67], ["La", 2.05, -1.2, 1.67], ["La", -2.06, 1.2, -1.67], ["La", -0.02, -2.38, -1.67], ["La", -2.07, -1.18, 1.67], ["O", 1.95, 1.12, 2.29], ["O", 1.94, -1.14, -2.29], ["O", 0.01, 2.25, -2.29], ["O", -0.02, -2.25, 2.29], ["O", -1.96, -1.11, -2.29], ["O", -1.95, 1.13, 2.29], ["O", 1.92, 3.38, -0.02], ["O", 3.89, 0.02, 0.02], ["O", 1.96, -3.36, -0.02], ["O", -1.96, 3.36, 0.03]], "-1": [["La", 2.06, 1.17, -1.66], ["La", -2.06, -1.18, 1.66], ["La", 2.05, -1.23, 1.66], ["La", -2.05, 1.23, -1.65], ["La", -0.07, -2.37, -1.7], ["La", 0.07, 2.37, 1.71], ["O", -1.97, -1.02, -2.28], ["O", 1.97, 1.02, 2.28], ["O", 0.02, 2.27, -2.28], ["O", 1.95, -1.13, -2.29], ["O", -1.95, 1.13, 2.29], ["O", -0.02, -2.27, 2.28], ["O", 3.88, 0.01, 0.01], ["O", -3.88, -0.01, 0.0], ["O", 1.93, 3.37, -0.01], ["O", -1.93, -3.37, 0.01]]}}}, "notes": {"on all the methods": ["Charges from +6 to −2 were calculated, in a supercell of 60 atoms whose images lie 10.0 Å apart. There, at one mean-value k-point, away from Γ, VASP relaxed 174 defect structures with PBEsol, and then, with r²SCAN, the best at each charge that the defect held. A relaxation stops, often at its first step in the second functional, once it is predicted to gain under 4 meV more in the first or 8 meV in the second (16 after its first step), and that gain is counted. One that runs out of steps may have up to 50 meV left. The size correction (after Kumagai and Oba) uses a static permittivity of 26 to 27 by axis. Of the structures in PBEsol, 80 began from random distortions on the reported site, at charges of +6, +4, +3, +2, +1, 0, −1 and −2, and 14 of these came to no usable end. Where PBEsol left other forms near the best there, the lowest few were relaxed in r²SCAN too. Last, 16 in PBEsol began from the best structure of a nearby charge. That stage found no clearly lower state that is counted. Each of two sites of O had its own search through the charges. The numbers here are for the site O1, on which the defect costs least in r²SCAN, to within 0.1 eV, in mid-gap.", "With r²SCAN, VASP also ran the states that are stable or nearly so in a larger supercell, of 120 atoms whose images lie 13.6 Å apart, but at a charge of −1, a carrier that was held in the first cell didn't stay localised there by our test, which can be too strict. So they all keep the first cell's energies, of which that state's is less sure than usual.", "The levels on the other site are only for information, and are from r²SCAN's energies, counted from HSE06's valence-band top. On O2 it costs 1.75 eV more in mid-gap, and has (+6/+4) at 1.45 eV; (+4/0) at 1.81 eV; (0/−1) at 4.71 eV; (−1/−2) at 4.92 eV, though not all of that is settled.", "No charge more positive than +6 was calculated, though it may reach one, so a level may be missing, and the formation energy too high.", "An electron that might trap itself beside it wasn't sought.", "Only the nearest neighbours are listed, so longer bonds may be left out.", "An element's sites are numbered in the order in which the structure lists them.", "Every value leaves out spin–orbit coupling, which in r²SCAN hardly changes the host's gap.", "The host was relaxed with its symmetry kept. On a coarser k-mesh that both codes took, VASP's gap with the supercell's PAW files differs from our DFT code's in HSE06 by +0.012 eV (+0.2%), and in DD-RSH-CAM by +0.013 eV (+0.2%).", "DD-RSH-CAM's share of exact exchange comes from the electronic permittivity in r²SCAN, and wasn't made self-consistent. Fitted to the screening in the random-phase approximation on r²SCAN's bands, its inverse range is 1.44 Å⁻¹.", "The search can still miss a lower structure. In 91 settled defects of a random sample, twelve further random starting structures at each charge that they held lowered the least energy at some Fermi level by over 0.1 eV in 11, in r²SCAN's first supercell. The median of those falls was 0.4 eV (17% of the gap), and the largest 1.9 eV. Counting unstable charges too, 27 of 424 states fell by over 0.1 eV. This record's values include no such further random structures.", "To scale any error here, 0.1 eV is 1.9% of this crystal's gap in HSE06. The tests and other runs of ours that the methods' notes cite mostly used earlier builds of the programs."], "on r²SCAN": ["Aligned by the mean electrostatic potential, HSE06's valence-band top lies 0.69 eV below r²SCAN's, and its conduction-band bottom 0.35 eV above r²SCAN's, whose gap is 4.24 eV with the supercell's settings. Unless it is said below, a deep level stays put while those edges move, so its depth changes by that edge's shift.", "At a charge of 0, it has 6 La at 2.91 Å and 6 O at 3.21 Å, where O had 6 La at 2.73 Å and 6 O at 3.14 Å. At a charge of −1, with one unpaired electron and 66% of the atoms' spin on six La, it has 6 La at 2.89 to 2.92 Å and 6 O at 3.18 to 3.22 Å, where O had 6 La at 2.73 Å and 6 O at 3.14 Å. At a charge of +2, it has 6 O at 1.87 to 3.22 Å and 2 La at 2.87 to 2.93 Å, where O had 6 La at 2.73 Å and 6 O at 3.14 Å (of which 4 La are now 2.93 to 3.02 Å away), and one O atom has moved 1.4 Å towards the defect's site. At a charge of +6, it has 6 O at 1.72 to 3.06 Å, where O had 6 La at 2.73 Å and 6 O at 3.14 Å (of which 6 La are now 3.03 to 3.12 Å away), and 4 O atoms have moved 1.1 to 1.4 Å towards the defect's site.", "At a charge of +4 it or the atoms near it can rearrange, but the best such structure that was found misses being stable by 0.04 eV where it comes nearest: it has 6 O at 1.80 to 3.25 Å and 2 La at 2.88 to 2.92 Å, where O had 6 La at 2.73 Å and 6 O at 3.14 Å (of which 4 La are now 3.00 to 3.10 Å away), and 2 O atoms have moved 1.4 Å towards the defect's site.", "The following capture's numbers are only for information, and aren't settled, since the energy of one of its two charges isn't. At a charge of +2 the defect can capture an electron from the conduction-band bottom, which frees 3.71 eV. The atoms then move, by 7.9 amu^½ Å in mass-weighted distance, and give 2.50 eV to phonons, so the emission peaks at 1.22 eV. Of that relaxation, 0.38 eV is the correction for the cell's size, mostly for the ions' polarisation beyond it. The motion and its forces are only those within the cell. By the forces that set off that motion, the phonons' mean energy is 45 meV, and so the Huang–Rhys factor is 56. That makes the band 0.79 eV wide at half its height in the cold, and 0.94 eV at 300 K. The two states' parabolas cross 0.15 eV up, which is the classical barrier to capture without light. Any error in HSE06's gap passes into these energies. This capture is at the level (+2/+1), 1.57 eV above the valence-band top and 3.71 eV below the conduction-band bottom. That isn't among the levels above, since the state at a charge of +1 misses being stable by 0.33 eV where it comes nearest. In that state, with one unpaired electron and 72% of the atoms' spin on one Se and two O, it has 6 La at 2.92 to 2.96 Å and 6 O at 3.04 to 3.18 Å, where O had 6 La at 2.73 Å and 6 O at 3.14 Å.", "Much of the conduction-band bottom lies on La, whose 4f levels r²SCAN misplaces, so the defect's levels are less sure than usual. At a charge of +6 the correction for the cell's size is 3.2 eV. It takes the charge as a point, and hasn't been tested here at so high a charge, so what rests on that state is less sure than usual.", "At a charge of +2, but for the move of the valence-band top to HSE06's, holes are bound hardly more deeply than in the perfect crystal, if at all, and may lie on the host. So that charge isn't counted. Whether a charge more positive than 0 is stable isn't known, since that turns on an energy that this method can't give.", "These numbers aren't settled, and are only for information. With the Fermi level at the valence-band top, the formation energy came out at −5.20 eV at a charge of +6, −3.39 eV at +5, −2.90 eV at +4, −1.41 eV at +3, −0.68 eV at +2, 0.89 eV at +1 and 12.33 eV at −2. Counted from the valence-band top, the runs put the level (+6/+2) at 1.13 eV and the level (+2/0) at 1.24 eV.", "O₂ is taken as no richer than at 1000 K and 1 bar, and all else is at 0 K.", "HSE06 often makes so wide a gap too narrow, by a few tenths of an eV or, in the widest, by over 2 eV, so levels may lie further from one edge or both than is given, and one just inside the true gap may be missed. The edges' error also passes into the formation energies of charged states, and of those with a shallow or localised carrier.", "The chemical potentials rest on energies at 0 K in r²SCAN, by our DFT code, of the elements, the host and any competing phases, each relaxed within its symmetry and searched for lower magnetic states in small cells. Those phases were picked from lists of known and predicted crystals by earlier calculations and learned potentials' estimates, so one may have been missed. Unmeasured cells that seem to be only the host with a little of the guest weren't counted.", "The formation energy depends only on the difference between the two chemical potentials, and other pairs may give the same."], "on HSE06": ["Our DFT code then relaxed the perfect cell and eleven of the defect's structures in HSE06, on the same lattice. The perfect cell's atoms moved by up to 0.01 Å, which gained 0.01 eV, and the defect's structures were given the same moves beforehand. The valence-band top and the gap of 5.23 eV are HSE06's by our DFT code for the crystal's own cell, whose atoms were relaxed likewise, but on a k-mesh and with its symmetry kept. That narrowed the gap by 0.05 eV.", "The study in r²SCAN has these doubts. At a charge of +2, but for the move of the valence-band top to HSE06's, holes are bound hardly more deeply than in the perfect crystal, if at all, and may lie on the host. So that charge isn't counted. Whether a charge more positive than 0 is stable isn't known, since that turns on an energy that this method can't give. The hybrid started only from its structures and what those became in the other hybrid, so a level beside a charge of +2 isn't settled here either.", "A charge of −2 isn't counted, since its last carriers may belong to the host, and stay near the defect only in so small a cell. But it may be a real state of the defect.", "At each structure's end our DFT code searched for a lower electronic state, with the net spin free. The atoms were held in that search, so it can miss a state that is lower only once they have moved. For the states that count it found none more than 0.03 eV lower.", "At a charge of +6 the defect was also relaxed from the structure and spin that it has in DD-RSH-CAM, which gave no clearly lower state that it holds tightly.", "As the Fermi level rises through the gap, the defect's charge seems to go from +6 to +2, then 0, then −1, then −2. (+6/+2) isn't settled, and came out 1.20 eV above the valence-band top and 4.03 eV below the conduction-band bottom. It takes more than one electron at once (negative U), and there the charge +5 lies 0.96 eV higher, +4 lies 0.08 eV higher and +3 lies 0.72 eV higher. (+2/0) isn't settled, and came out 1.30 eV above the valence-band top and 3.94 eV below the conduction-band bottom. It takes more than one electron at once (negative U), and there the charge +1 lies 0.56 eV higher. (0/−1) lies 4.92 eV above the valence-band top and 0.32 eV below the conduction-band bottom. (−1/−2) isn't settled, and came out 5.01 eV above the valence-band top and 0.22 eV below the conduction-band bottom.", "Counting from the valence-band top, the study from r²SCAN's energies, in HSE06's gap of 5.28 eV on r²SCAN's structure, has (+6/+2) at 1.13 eV; (+2/0) at 1.24 eV; (0/−1) at 4.85 eV. Not all of that study's levels are settled.", "At a charge of 0, it has 6 La at 2.91 Å and 6 O at 3.20 Å, where O had 6 La at 2.73 Å and 6 O at 3.14 Å. At a charge of −1, with one unpaired electron and 71% of the atoms' spin on six La, it has 6 La at 2.89 to 2.93 Å and 6 O at 3.18 to 3.21 Å, where O had 6 La at 2.73 Å and 6 O at 3.14 Å. At a charge of +2, it has 6 O at 1.85 to 3.21 Å and 2 La at 2.87 to 2.93 Å, where O had 6 La at 2.73 Å and 6 O at 3.14 Å (of which 4 La are now 2.93 to 3.00 Å away), and one O atom has moved 1.4 Å towards the defect's site. At a charge of −2, it has 6 La at 2.88 to 2.94 Å and 6 O at 3.17 to 3.22 Å, where O had 6 La at 2.73 Å and 6 O at 3.14 Å. At a charge of +6, it has 6 O at 1.70 to 3.08 Å, where O had 6 La at 2.73 Å and 6 O at 3.14 Å (of which 6 La are now 3.01 to 3.12 Å away), and 3 O atoms have moved 1.4 to 1.5 Å towards the defect's site.", "At a charge of +4 it can rearrange, but the best such structure that was found misses being stable by 0.08 eV where it comes nearest: it has 6 O at 1.77 to 3.24 Å and 2 La at 2.89 to 2.92 Å, where O had 6 La at 2.73 Å and 6 O at 3.14 Å (of which 4 La are now 3.00 to 3.10 Å away), and 2 O atoms have moved 1.4 Å towards the defect's site.", "The defect's own relaxation in HSE06 gained 0.08 eV at +6, 0.06 eV at +5, 0.05 eV at +4, 0.04 eV at +3, 0.02 eV at +2, 0.01 eV at +1, 0.03 eV at 0, 0.01 eV at −1 and 0.02 eV at −2.", "At a charge of −1 the defect can capture a hole from the valence-band top, which frees 4.92 eV. The atoms then move, by 2.7 amu^½ Å in mass-weighted distance, and give 0.92 eV to phonons, so the emission peaks at 3.99 eV. Of that relaxation, 0.29 eV is the correction for the cell's size, mostly for the ions' polarisation beyond it. The motion and its forces are only those within the cell. By the forces that set off that motion, the phonons' mean energy is 52 meV, and so the Huang–Rhys factor is 18. That makes the band 0.52 eV wide at half its height in the cold, and 0.59 eV at 300 K. The two states' parabolas cross 4.3 eV up, which is the classical barrier to capture without light. Any error in HSE06's gap passes into these energies. Stiff modes rule the phonons' mean energy, so the Huang–Rhys factor is a lower bound. This hybrid's light, as it's calculated here, wasn't checked against measurement. In r²SCAN a carrier at a charge of −1 didn't stay localised in the larger supercell. The hybrid wasn't run there, so the first cell's small size may be what holds its own, and this capture's numbers are less sure.", "Much of the conduction-band bottom lies on La, whose 4f levels r²SCAN misplaces, so the defect's levels are less sure than usual. That near the conduction-band bottom, and at so high a charge, (−1/−2) may not lie in the gap at all, given the error of the correction for the cell's size. At a charge of +6 the correction for the cell's size is 2.0 eV. It takes the charge as a point, and hasn't been tested here at so high a charge, so what rests on that state is less sure than usual.", "HSE06 often makes so wide a gap too narrow, by a few tenths of an eV or, in the widest, by over 2 eV, so levels may lie further from one edge or both than is given, and one just inside the true gap may be missed."], "on DD-RSH-CAM": ["Our DFT code then relaxed the perfect cell and eleven of the defect's structures in DD-RSH-CAM, on the same lattice. The perfect cell's atoms moved by up to 0.01 Å, which gained 0.03 eV, and the defect's structures were given the same moves beforehand. The valence-band top and the gap of 6.23 eV are DD-RSH-CAM's by our DFT code for the crystal's own cell, whose atoms were relaxed likewise, but on a k-mesh and with its symmetry kept. That narrowed the gap by 0.07 eV. DD-RSH-CAM's share of exact exchange falls from 100% at short range to 22% at long range, which is the inverse of the crystal's electronic permittivity, and is half way between at 0.3 Å.", "The study in r²SCAN has these doubts. At a charge of +2, but for the move of the valence-band top to HSE06's, holes are bound hardly more deeply than in the perfect crystal, if at all, and may lie on the host. So that charge isn't counted. Whether a charge more positive than 0 is stable isn't known, since that turns on an energy that this method can't give. The hybrid started only from its structures and what those became in the other hybrid, so a level beside a charge of +2 isn't settled here either.", "A charge of −2 isn't counted, since its last carriers may belong to the host, and stay near the defect only in so small a cell. But it may be a real state of the defect.", "At each structure's end our DFT code searched for a lower electronic state, with the net spin free. The atoms were held in that search, so it can miss a state that is lower only once they have moved. For the states that count it found none more than 0.03 eV lower.", "At a charge of +6 the defect was also relaxed from the structure and spin that it has in HSE06, which gave no clearly lower state that it holds tightly.", "As the Fermi level rises through the gap, the defect's charge seems to go from +6 to +2, then 0, then −1, then −2. (+6/+2) isn't settled, and came out 1.95 eV above the valence-band top and 4.28 eV below the conduction-band bottom. It takes more than one electron at once (negative U), and there the charge +5 lies 1.15 eV higher, +4 lies 0.13 eV higher and +3 lies 0.90 eV higher. (+2/0) isn't settled, and came out 1.96 eV above the valence-band top and 4.27 eV below the conduction-band bottom. It takes more than one electron at once (negative U), and there the charge +1 lies 0.57 eV higher. (0/−1) lies 5.61 eV above the valence-band top and 0.62 eV below the conduction-band bottom. (−1/−2) isn't settled, and came out 5.69 eV above the valence-band top and 0.54 eV below the conduction-band bottom.", "Counting from the valence-band top, the study from r²SCAN's energies, in HSE06's gap of 5.3 eV, has (+6/+2) at 1.13 eV; (+2/0) at 1.24 eV; (0/−1) at 4.85 eV. That puts (+6/+2) 4.15 eV, (+2/0) 4.04 eV and (0/−1) 0.44 eV below HSE06's conduction-band bottom. Not all of that study's levels are settled.", "At a charge of 0, it has 6 La at 2.91 Å and 6 O at 3.21 Å, where O had 6 La at 2.73 Å and 6 O at 3.14 Å. At a charge of −1, with one unpaired electron and 70% of the atoms' spin on six La, it has 6 La at 2.90 to 2.93 Å and 6 O at 3.18 to 3.21 Å, where O had 6 La at 2.73 Å and 6 O at 3.14 Å. At a charge of +2, it has 6 O at 1.82 to 3.22 Å and 2 La at 2.88 to 2.92 Å, where O had 6 La at 2.73 Å and 6 O at 3.14 Å (of which 4 La are now 2.94 to 3.02 Å away), and one O atom has moved 1.4 Å towards the defect's site. At a charge of −2, it has 6 La at 2.89 to 2.95 Å and 6 O at 3.18 to 3.22 Å, where O had 6 La at 2.73 Å and 6 O at 3.14 Å. At a charge of +6, it has 6 O at 1.67 to 3.06 Å, where O had 6 La at 2.73 Å and 6 O at 3.14 Å (of which 6 La are now 3.00 to 3.10 Å away), and 3 O atoms have moved 1.4 to 1.5 Å towards the defect's site.", "At a charge of +4 it can rearrange, but the best such structure that was found misses being stable by 0.13 eV where it comes nearest: it has 6 O at 1.75 to 3.25 Å and 2 La at 2.90 Å, where O had 6 La at 2.73 Å and 6 O at 3.14 Å (of which 4 La are now 2.99 to 3.08 Å away), and 2 O atoms have moved 1.4 Å towards the defect's site.", "The defect's own relaxation in DD-RSH-CAM gained 0.29 eV at +6, 0.18 eV at +5, 0.15 eV at +4, 0.09 eV at +3, 0.06 eV at +2, 0.09 eV at +1, 0.03 eV at 0, 0.02 eV at −1 and 0.04 eV at −2.", "At a charge of −1 the defect can capture a hole from the valence-band top, which frees 5.61 eV. The atoms then move, by 2.7 amu^½ Å in mass-weighted distance, and give 0.99 eV to phonons, so the emission peaks at 4.62 eV. Of that relaxation, 0.29 eV is the correction for the cell's size, mostly for the ions' polarisation beyond it. The motion and its forces are only those within the cell. By the forces that set off that motion, the phonons' mean energy is 53 meV, and so the Huang–Rhys factor is 19. That makes the band 0.54 eV wide at half its height in the cold, and 0.62 eV at 300 K. The two states' parabolas cross 5.4 eV up, which is the classical barrier to capture without light. Any error in DD-RSH-CAM's gap passes into these energies. Stiff modes rule the phonons' mean energy, so the Huang–Rhys factor is a lower bound. This hybrid's light, as it's calculated here, wasn't checked against measurement. In r²SCAN a carrier at a charge of −1 didn't stay localised in the larger supercell. The hybrid wasn't run there, so the first cell's small size may be what holds its own, and this capture's numbers are less sure.", "Much of the conduction-band bottom lies on La, whose 4f levels r²SCAN misplaces, so the defect's levels are less sure than usual. At a charge of +6 the correction for the cell's size is 2.1 eV. It takes the charge as a point, and hasn't been tested here at so high a charge, so what rests on that state is less sure than usual.", "In our tests on oxides of Zn, Cd or main-group metals, DD-RSH-CAM's gap was usually wider than the measured one, in nine of them by 0.7 eV on average. So this gap may be too wide, and levels may lie nearer one edge or both than is given."]}, "run_times": ["HSE06 single point, with a search for lower states, in our DFT code, 2 runs (60 atoms): 150 to 315 s each on 8 vCPUs (AMD EPYC, Intel Xeon).", "HSE06 relaxation, with a search for lower states, in our DFT code, 12 runs (60 atoms): 194 to 3,490 s each on 8 vCPUs (AMD EPYC, Intel Xeon).", "HSE06 band edges of the host in our DFT code (5 atoms): 12 s on 16 vCPUs (AMD EPYC).", "HSE06 relaxation of the host's own cell in our DFT code (5 atoms): 23 s on 8 vCPUs (AMD EPYC).", "HSE06 band edges of the host in our DFT code (5 atoms): 26 s on 8 vCPUs (AMD EPYC).", "DD-RSH-CAM single point, with a search for lower states, in our DFT code, 2 runs (60 atoms): 382 to 413 s each on 8 vCPUs (AMD EPYC, Intel Xeon).", "DD-RSH-CAM relaxation, with a search for lower states, in our DFT code, 12 runs (60 atoms): 399 to 4,593 s each on 8 vCPUs (AMD EPYC, Intel Xeon).", "DD-RSH-CAM band edges of the host in our DFT code (5 atoms): 14 s on 16 vCPUs (AMD EPYC).", "DD-RSH-CAM relaxation of the host's own cell in our DFT code (5 atoms): 40 s on 8 vCPUs (Intel Xeon).", "DD-RSH-CAM band edges of the host in our DFT code (5 atoms): 98 s on 8 vCPUs (Intel Xeon).", "HSE06 single point of a reference in our DFT code, 2 runs (2 to 3 atoms): 10 to 26 s each on 8 vCPUs (AMD EPYC).", "r²SCAN single point, with a search for lower states, in our DFT code, 5 runs (60 atoms): 45 to 156 s each on 8 vCPUs (AMD EPYC, Intel Xeon).", "r²SCAN single point of a reference in our DFT code, 2 runs (2 to 3 atoms): 4 to 9 s each on 8 vCPUs (AMD EPYC).", "G₀W₀ of the host in our DFT code (5 atoms): 14 s on 16 vCPUs (AMD EPYC).", "G₀W₀ of a doped supercell in our DFT code, 4 runs (60 atoms): 73 to 207 s each on 16 vCPUs (AMD EPYC, Intel Xeon)."]}